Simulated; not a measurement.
{"formula": "Y2MnO4(AsO4)", "space_group": "I-4m2", "property": "piezoelectric response", "method": {"name": "r²SCAN+U (U = 1.7 eV on Mn), from the Berry phases and stresses of strained cells, the Born charges and the vibrations at Γ, at 0 K, with those charges from Berry phases, and with the electronic permittivity in HSE06, in its magnetic order and averaged over that order's domains", "program": "dft", "known_error": "In our tests of r²SCAN on three crystals like wurtzite, d₃₃ was 2 to 20% from the measured one, and a soft crystal's coefficients, or those whose electrons' and atoms' parts largely cancel, can be much further off; none of those tests was on a magnet."}, "notes": ["Perturbation theory here doesn't take r²SCAN with spin, so the electronic permittivity, on which k² and g rest in part, is HSE06's. In our tests HSE06's electronic permittivity was 5% below the measured one in MnO, and 7 to 25% below PBEsol+U's in four oxides.", "The coefficients are the independent ones of one structural domain, in Voigt's notation, with x along a and y in the plane of a and b. e is for a held strain, and d for a free crystal. Both change sign in the inverted crystal.", "The remaining notes are on the crystal's structure and ground state.", "In our tests on oxides, the gap in r²SCAN with a U missed measured ones by 0.5 eV on average, and was about as often too wide as too narrow.", "r²SCAN+U can choose the wrong magnetic order, or give one to a crystal that really has none."], "structure": {"cell": {"a": 7.086, "c": 6.256}, "sites": [["Y", "2a", 0, 0, 0], ["Y", "2c", 0, 0.5, 0.25], ["Mn", "2b", 0, 0, 0.5], ["As", "2d", 0, 0.5, 0.75], ["O", "8i", 0.1812, 0, 0.6748], ["O", "8i", 0.3189, 0, 0.0749]], "relaxed_in": "r²SCAN+U (U = 1.7 eV on Mn)", "starting_structure": "a calculated one, made by putting other elements into a structure from the Materials Project or the Crystallography Open Database and relaxing it with the learned potential PET-OMat"}, "values": {"largest_longitudinal_e_C_per_m2": 0.13, "largest_longitudinal_d_pC_per_N": 0.5, "largest_shear_d_pC_per_N": 5.3, "size_of_hydrostatic_d_pC_per_N": 0.0, "largest_longitudinal_g_mV_m_per_N": 5.0, "largest_thickness_coupling_k2_percent": 0.1, "largest_shear_thickness_coupling_k2_percent": 0.5, "largest_clamped_film_e31f_C_per_m2": 0.5, "largest_harvesting_figure_GPa": 2.0, "e_C_per_m2": {"e15": -0.08, "e31": 0.5}, "d_pC_per_N": {"d15": -1.4, "d31": 2.6}, "elastic_constants_GPa": {"C11": 237, "C12": 49.4, "C13": 92.4, "C33": 330, "C44": 59.1, "C66": 17.9}}, "ground_state": {"method": "r²SCAN+U", "program": "dft", "energy_above_hull_meV_per_atom": 67, "magnetic_order": "antiferromagnetic"}, "notes_on_the_results": {"notes": ["The longitudinal e is largest in size along (x, y, z) = (0.82, 0.00, 0.58), at +0.13 C/m². Of that, −0.10 comes from the electrons with the atoms held, and +0.23 from the atoms' shifts, to which the vibration at 806 cm⁻¹ (72% O and 26% Mn, by kinetic energy) gives +0.14.", "A plate's most nearly longitudinal thickness vibration has a coupling k² of up to 0.1%, with the plate's normal along (x, y, z) = (0.87, 0.00, 0.48). Along it, the static permittivity with the cell held is 10.4, and the stiffness against stretching is 233 GPa. A shear thickness vibration's k² is up to 0.5%, with the normal along (x, y, z) = (0.50, 0.50, 0.71). Its motion is along (x, y, z) = (0.71, −0.71, 0.00), with an e of 0.21 C/m² in size and a stiffness at zero field of 76.1 GPa. The static permittivity along that normal is 11.6.", "In a film that its substrate holds in the plane, the transverse coefficient e₃₁,f, which is the charge on its faces for a stretch in the plane, is up to 0.50 C/m² in size, with the film's normal along c. With that normal, e₃₁,f is −0.50 C/m² for a stretch along (x, y, z) = (0.00, 1.00, 0.00), against +0.50 for one across that. Of the −0.50, +0.01 comes from the electrons with the atoms held, and −0.51 from the atoms' shifts, to which the vibration at 806 cm⁻¹ (72% O and 26% Mn, by kinetic energy) gives −0.37. The harvesting figure e₃₁,f²/ε is up to 2.0 GPa, with the normal along c, where the film's relative permittivity is 13.8.", "In size, the largest longitudinal d is 0.5 pC/N, along (x, y, z) = (0.82, 0.00, 0.58). The largest voltage coefficient g of a plate with electrodes on its faces, which is d over the free crystal's permittivity, both along its normal, is 5.0 mV m/N, along (x, y, z) = (0.85, 0.00, 0.52). The largest shear coefficient of any cut is 5.3 pC/N in size, with the field along c, and the shear in the plane normal to the field. The crystal isn't polar, so an equal pressure on all sides gives no polarisation.", "For comparison, the crystal was relaxed again and calculated wholly in PBEsol, with a U of 3.9 eV on Mn. Its volume there is 0.9% smaller. Its gap on the k-mesh is then 1.53 eV. That gives a largest longitudinal e of 0.19 C/m² and d of 0.9 pC/N. That relaxation, and any run in PBEsol with phonons or Berry phases, count in this record's times, but not in its values."]}, "run_times": {"this_property": ["r²SCAN+U finite-difference Γ-point phonons with their ground state (24 atoms, 48 k-points, spin-polarised): 21 min on 16 vCPUs (Intel Xeon).", "r²SCAN+U single point with Berry-phase polarisation, 54 runs (24 atoms, spin-polarised): from 13 s (75 k-points) to 2.2 min (144 k-points) on 16 vCPUs, summing to 37 min.", "HSE06 single point (24 atoms, 16 k-points, spin-polarised): 5.5 min on 16 vCPUs (Intel Xeon).", "HSE06 DFPT permittivity and Born charges with their ground state (24 atoms, 16 k-points, further k-points of its own for the field's response, spin-polarised): 6.7 min on 32 vCPUs (Intel Xeon).", "PBEsol+U single point, 4 runs (24 atoms, spin-polarised): from 16 s (18 k-points, light settings) to 26 s (30 k-points) on 4 vCPUs (AMD EPYC), summing to 83 s.", "PBEsol+U single point (24 atoms, 128 k-points, spin-polarised): 21 s on 16 vCPUs (AMD EPYC).", "PBEsol+U search for the lowest filling of the orbitals, 2 runs (24 atoms, 9 k-points, spin-polarised, light settings): 8 to 17 s each on 4 vCPUs (AMD EPYC).", "PBEsol+U relaxation (24 atoms, 30 k-points, spin-polarised, 6 steps): 20 s on 16 vCPUs (AMD EPYC).", "PBEsol+U single point with band energies, 3 runs (24 atoms, 128 k-points, spin-polarised): from 25 s (bands at 15 k-points) to 47 s (bands at 78 k-points) on 16 vCPUs (AMD EPYC), summing to 99 s.", "PBEsol+U DFPT Γ-point phonons, permittivity and Born charges with their ground state (24 atoms, 48 k-points, further k-points of its own for the field's response, spin-polarised): 5.8 min on 16 vCPUs (Intel Xeon).", "PBEsol+U single point with Berry-phase polarisation, 9 runs (24 atoms, 144 k-points, spin-polarised): 16 to 90 s each on 16 vCPUs, summing to 9.7 min.", "Together these used 26 vCPU-hours."]}}